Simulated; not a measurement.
{"formula": "Ca4RhZn3", "space_group": "Pmm2", "property": "optical response and colour of a metal", "method": {"name": "r²SCAN", "program": "dft", "known_error": "In our tests on 21 metals, its reflectance near 633 nm missed the measured one by 4 percentage points in the median, but by 19 to 28 in copper, TiN and AuAl₂, and in an earlier test by 38 in VN."}, "notes": ["The spectrum is that of independent particles, without local fields or spin–orbit coupling. The free electrons' damping isn't calculated, but taken as 0.1 eV. The transitions between bands are smeared by 0.1 eV, and their lifetimes, which would smooth peaks and dips, are left out.", "A reflectance is a flat surface's at normal incidence, and the colour is that of its mirror reflection in daylight. They and ε are means over polarisations. The film is free-standing and has that mean ε, and the sunlight is AM1.5G. The sphere is far smaller than the wavelength, and a value for a range is a mean over photon energy. The dip is the lowest clear local minimum from 390 to 750 nm, and its place is only rough.", "The lowest plasmon is taken as the first energy at which ε₁ rises through zero with an ε₂ under 2, or under 5 if that zero is sharp. The strongest peak of energy loss can lie far higher. Over 8 eV ε₁ often grazes zero, so the plasmon can be many eV wide, and another zero could have counted. Its energy hasn't been tested against measurement."], "values": {"unscreened_plasma_energy_of_free_electrons_eV": 3.6, "least_unscreened_plasma_energy_over_polarisations_eV": 2.6, "polarisation_of_plasmon_and_onset": "along b", "lowest_plasmon_eV": 10.36, "interband_onset_eV": null, "reflectance_percent": {"450 nm": 55, "550 nm": 61, "633 nm": 65, "650 nm": 65}, "permittivity_at_633_nm": {"ε1": -8.7, "ε2": 11}, "dip_in_reflectance": {"wavelength_nm": 400, "reflectance_percent": 50}, "interband_ε2": {"0.5 eV": 83, "0.75 eV": 43, "1 eV": 29, "1.25 eV": 21, "1.5 eV": 13, "2 eV": 10, "3 eV": 5.8, "5 eV": 3.0}, "plasmonic_quality_−ε1/ε2_at_633_nm": 0.78, "colour_CIELAB": {"L*": 83, "a*": 0, "b*": 6, "C*": 6}, "sunlight_absorbed_by_an_opaque_piece_percent": 33, "daylight_through_a_10_nm_film_percent": 40, "width_of_hyperbolic_range_eV": 0.0, "absorption_of_a_small_sphere_in_water_um2_per_um3": {"400 to 700 nm": 31, "700 to 1350 nm": 6.0}, "mean_interband_ε2_from_800_to_2500_nm": 33}, "structure": {"cell": {"a": 4.229, "b": 4.288, "c": 11.064}, "sites": [["Ca", "1a", 0, 0, 0], ["Ca", "1b", 0, 0.5, 0.3068], ["Ca", "1c", 0.5, 0, 0.5324], ["Ca", "1d", 0.5, 0.5, 0.7994], ["Rh", "1a", 0, 0, 0.7187], ["Zn", "1b", 0, 0.5, 0.6028], ["Zn", "1c", 0.5, 0, 0.2211], ["Zn", "1d", 0.5, 0.5, 0.0973]], "relaxed_in": "r²SCAN", "starting_structure": "a calculated one from the Alexandria database"}, "ground_state": {"method": "r²SCAN", "program": "dft", "energy_above_hull_meV_per_atom": 21, "magnetic_order": "none"}, "notes_on_the_results": {"notes": ["The free electrons' plasma energy is 3.60 eV (3.5 along a, 4.5 along b and 2.6 along c). The plasmon is given for light polarised along b, where the crystal conducts best. With the transitions between bands, the lowest plasmon lies at 10.36 eV, where that polarisation's ε₁ rises through zero and ε₂, with the free electrons' part, is 0.61.", "Up to 8 eV, the mean ε₂ of the transitions between bands has a local peak of 3.5 at 5.7 eV. For light polarised along b, the ε₂ of the transitions between bands is already over 1 at 0.3 eV, the lowest energy that is looked at, so no onset is given. A clear window, in which it stays under 1 just above the plasmon, is looked for only where the plasmon lies under 5 eV.", "At 633 nm, by axis, ε is −7.5 + 12i along a, −12 + 7.9i along b and −6.7 + 14i along c. Depending on the polarisation, it reflects 61% along a, 75% along b and 59% along c, a contrast of 16 points.", "Between 0.5 and 5 eV, a small sphere of it in water absorbs with its most prominent peak at 3.91 eV, where its cross-section for each volume is 148 μm² per μm³ and ε is −3.1 + 1.8i for the polarisation that absorbs most. The sphere's plasmon needs ε₁ near −3.5 and a small ε₂.", "From 4.42 eV to 5.66 eV, ε₁ is negative for one polarisation and positive for another, and that is the widest of several such stretches. But to count as hyperbolic it has to be larger in size than ε₂ in both, and no such range is 0.05 eV wide. Within that stretch it comes nearest at 4.56 eV, where ε is 0.60 + 2.9i along a, −0.42 + 2.4i along b and −1.0 + 2.4i along c."]}, "run_times": {"this_property": ["r²SCAN single point with independent-particle optics (8 atoms, 294 k-points, 147-point k-mesh for the optics, 129 bands, k·p interpolation between the k-points): 85 s on 4 vCPUs (AMD EPYC)."]}}